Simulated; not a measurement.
{"film": "amorphous Ga–Zn oxide (Ga:Zn = 1:1)", "defect": "an oxygen vacancy", "method": "Plane-wave PAW DFT in VASP 6.6.1, with the potentials In_d, Ga_d_GW, Zn, O and H, at 450 eV, in a periodic amorphous cell of about 72 metal atoms, made self-consistent at the one k-point (¼, ¼, ¼). Each run begins with a rough one in PBEsol, which in a charged cell gives a BRMIX warning, as it starts from neutral atoms. Every run is a single point at a structure that r²SCAN relaxed in our DFT code, in a cell that a learned potential had quenched. A defect's structure is a minimum from a search about one site. It needn't be the lowest there, nor its charge the stable one. The cell has one defect for about 100 O, and a uniform background cancels any charge. Its O are matched to the perfect film's by the least movement, which also names any vacant site, and a distance from the defect is from the nearest of that site and its H. r²SCAN and LAK are meta-GGAs, and HSE06 is a screened hybrid. A shift is a core electron's binding energy, as XPS sees it, less its element's mean in the perfect cell. An initial-state shift has no hole, and is that of the depth of r²SCAN's 1s level, for the metals too. A shift with the hole comes from the cost in total energy of taking an electron from one atom's O 1s, In 3d, Ga 2p or Zn 2p shell and out of the cell, while the valence electrons relax, without spin, and the atoms and the other core electrons are held. That cost less the 1s level's depth is set against its mean over eight O, or two atoms of that metal, drawn at random from the perfect cell, and the difference is added to the initial-state shift. A defect's cell is aligned with the perfect one on the levels of the half of the atoms that lie furthest from the defect. The atoms described are any hydroxyl's O, the nearest metal to any H on metal and, where electrons are trapped, the nearby metal or pair of metals whose spheres gain most s electrons in r²SCAN. Beside an H, those must also match the metals that hold the electrons in our DFT code. If that leaves no O or no metal, the most changed one is added, which is that within 4 Å whose 1s level the defect moves most, up or down. In, Ga and Zn count as bonded to O within 2.65, 2.35 and 2.5 Å, and to H within 2.45, 2.2 and 2.25, and H to O within 1.3.", "film's_making": "The film is modelled by 8 cubic, periodic and stoichiometric cells of 162 atoms, with no surface and no hydrogen of their own. A learned potential cooled each from a melt, at 10 K/ps from 1,900 to 700 K, at no pressure. r²SCAN relaxed the cells to zero pressure, though a cube keeps a shear stress of about 1 GPa, and aged them: it put a vacancy (neutral, and +2) or a proton at each O, or a hydride beside each metal atom, relaxed, undid that and relaxed again, and kept any form that was over 0.04 eV lower with no O–O or metal–metal bond. A wider search can still find lower ones. A sputtered or ALD film isn't made so, and its structure may differ.", "known_errors": "An initial-state shift can have the wrong sign beside a defect: in our first 450 or so defects, r²SCAN's hole added 0.4 to 1.0 eV at a hydroxyl, and took 0.3 to 1.0 eV from a metal with trapped electrons, 0.2 ± 0.1 from a hydride's metal and 0.1 ± 0.2 from an O beside a vacancy. Beside a charged defect that was alone, with no free carriers, the shifts would be roughly 0.2 eV higher for each positive charge and lower for each negative one, which can be 100% of them, and that isn't added. The few drawn atoms leave the zero of the shifts with a hole unsure by about 0.04 eV, or 8% of a shift of 0.5 eV. In five defects' cells, a cutoff of 600 eV or four k-points moved r²SCAN's shifts by at most 0.01 eV, or 2% of their mean size. Between gases, such shifts were within about 5% of those of PySCF with all electrons, though each metal had only two or three gases. No larger cell was tried, and no second code has repeated a film.", "lab_check": "Against hydroxyls' measured O 1s shifts in eight crystalline hydroxides and oxyhydroxides, r²SCAN's were 14% (0.16 eV) off on average, mostly too small, which passes our bar of 25%. LAK's and HSE06's were 12% off. In amorphous InGaZnO₄, ZnGa₂O₄ and ZnAl₂O₄, seven separations of O 1s from a metal's line, less the same in that metal's own oxide, were 92% (0.23 eV) off in r²SCAN, which misses that bar, though the sources themselves scatter by 0.1 to 0.3 eV. The shifts of metal–metal bonds in GaSe and InSe had the right sign and were 33% too small, but are too few for a test. No shift at a vacancy or a hydride was checked.", "series": "XPS shifts: oxygen vacancies in amorphous Ga–Zn oxide (Ga:Zn = 1:1)", "cell": {"name": "cell 1, site 118", "atoms_with_no_defect": "Ga36 Zn36 O90", "side_Å": 12.61, "film's_density_g/cm³": 5.17}, "charge": "0", "metals_about_the_vacant_site_in_the_perfect_film": "Ga2Zn", "atoms_within_4_Å_of_the_defect_or_described_below,_by_their_numbers_in_this_cell,_xyz_in_Å": "the vacant site: 0.00 0.00 0.00; Zn 49: -0.74 1.18 -0.72; Ga 19: 0.34 0.52 1.45; Ga 33: -0.44 -2.51 -0.79; O 86: -1.49 -2.37 0.73; O 85: -0.27 -0.65 2.89; O 114: 2.21 0.75 1.86; O 152: -2.72 1.01 -0.81; O 96: -1.58 -1.65 -2.07; O 159: 1.36 -2.48 -1.32; O 95: -0.40 0.87 -2.97; O 145: 2.32 0.10 -2.17; O 146: -0.22 2.14 2.35; O 141: -0.68 3.19 -0.51; Zn 48: -3.18 -0.62 -1.70; Ga 26: 2.98 -1.55 -1.65; Ga 0: 1.17 0.10 -3.60; Zn 47: -2.18 -0.95 3.00; Ga 35: -0.61 3.59 1.29; Zn 54: -3.63 1.28 0.83; Ga 14: 3.43 1.79 0.95; O 116: 2.60 3.01 -0.32", "atoms": [{"line": "O 1s of atom 146", "is": "the most changed O within 4 Å", "neighbours_(and_how_many_O_each_metal_has)": "Ga at 1.84 Å (4 O), Ga at 1.86 Å (4 O), Ga at 1.94 Å (3 O)", "from_the_defect_Å": 3.18, "in_the_perfect_film": "Ga at 1.86 Å (4 O), Ga at 1.86 Å (4 O), Ga at 1.89 Å (4 O)", "moved_from_there_Å": 0.13, "initial-state_shift_in_r²SCAN_eV": -0.21, "of_which_the_change_from_the_perfect_film_eV": -0.46, "shift_with_the_hole_eV": {"r²SCAN": -0.1, "LAK": -0.1, "HSE06": -0.12}}, {"line": "Ga 2p of atom 19", "is": "a metal with a share of the trapped electrons", "neighbours": "O at 1.93, 1.94 and 1.95 Å; nearest metal Zn at 2.51 Å", "from_the_defect_Å": 1.57, "in_the_perfect_film": "O at 1.83, 1.86, 1.86 and 1.86 Å; nearest metal Zn at 2.90 Å", "moved_from_there_Å": 0.31, "s_electrons_gained_in_r²SCAN": 0.13, "initial-state_shift_in_r²SCAN_eV": -0.08, "of_which_the_change_from_the_perfect_film_eV": -0.27, "shift_with_the_hole_eV": {"r²SCAN": -0.51, "LAK": -0.5, "HSE06": -0.56}}, {"line": "Zn 2p of atom 49", "is": "a metal with a share of the trapped electrons", "neighbours": "O at 1.99, 2.02 and 2.29 Å; nearest metal Ga at 2.51 Å", "from_the_defect_Å": 1.57, "in_the_perfect_film": "O at 1.93, 1.98, 1.98 and 2.03 Å; nearest metal Zn at 3.17 Å", "moved_from_there_Å": 0.47, "s_electrons_gained_in_r²SCAN": 0.07, "initial-state_shift_in_r²SCAN_eV": 0.51, "of_which_the_change_from_the_perfect_film_eV": 0.7, "shift_with_the_hole_eV": {"r²SCAN": -0.01, "LAK": -0.02, "HSE06": -0.06}}], "other_atoms_within_4_Å": {"columns": "the atom (and its neighbours), its distance from the defect in Å, its initial-state shift in r²SCAN, and the change in that from the perfect film, in eV", "rows": ["Ga 33 (4 O) 2.67 0.66 0.34", "O 86 (Ga2Zn) 2.89 0.35 0.20", "O 85 (Ga2Zn) 2.97 -0.02 -0.24", "O 114 (Ga2Zn) 2.99 0.06 -0.33", "O 152 (Zn4) 3.01 -0.12 0.07", "O 96 (Ga2Zn) 3.09 0.16 0.05", "O 159 (Ga3) 3.12 0.15 0.01", "O 95 (Ga2Zn2, was Ga2Zn) 3.12 0.49 0.15", "O 145 (Ga2Zn) 3.18 0.45 0.07", "O 141 (GaZn2) 3.30 -0.37 -0.06", "Zn 48 (4 O) 3.66 0.23 0.05", "Ga 26 (4 O) 3.74 0.33 0.06", "Ga 0 (4 O) 3.79 0.48 0.10", "Zn 47 (4 O) 3.83 0.10 0.04", "Ga 35 (4 O) 3.87 -0.47 -0.08", "Zn 54 (5 O) 3.94 -0.18 0.01", "Ga 14 (4 O) 3.99 0.45 -0.12", "O 116 (GaZn3) 4.00 0.12 -0.05"]}, "initial-state_shifts_in_r²SCAN_of_the_cell's_89_O": {"mean_change_from_the_perfect_film_of_the_11_within_4_Å_eV": -0.05, "greatest_eV": {"here": 0.81, "at_the_same_sites_in_the_perfect_film": 0.8}, "number_over_+0.8_eV": {"here": 2, "at_the_same_sites_in_the_perfect_film": 1}}, "mean_seconds_for_one_hole_on_16_vCPUs,_with_the_last_two_starting_from_r²SCAN's_orbitals": {"the start in PBEsol": 270, "r²SCAN": 288, "LAK": 300, "HSE06": 2631}, "run_times": ["r²SCAN ground state, with core levels and field gradients, in VASP, 2 runs (161 to 162 atoms): 482 to 800 s each on 16 vCPUs (AMD EPYC).", "single points with a core hole in r²SCAN, then LAK, then HSE06, in VASP, 3 runs (161 atoms): 3,162 to 3,970 s each on 16 vCPUs (AMD EPYC, Intel Xeon).", "LAK ground state, with core levels and field gradients, in VASP (161 atoms): 656 s on 16 vCPUs (AMD EPYC).", "HSE06 ground state, with core levels and field gradients, in VASP (161 atoms): 2,344 s on 16 vCPUs (AMD EPYC)."]}